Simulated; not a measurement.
{"material": "GaN with Lu on 16.7% of the cation sites, stress-free", "series": ["GaN with 8 X on cation sites, in a cell of 48 formula units, stress-free: the element X changes", "Wurtzites with 8 Lu on cation sites, in a cell of 48 formula units, stress-free: the host changes", "GaN with n Lu on cation sites, in a cell of 48 formula units, stress-free: the number n changes"], "method": "Plane-wave PAW DFT in our DFT code, with static nuclei, in a neutral periodic cell of 48 formula units, Ga40Lu8N48. Structures were searched with the learned potential PET-MAD, which also proposed the steps, and relaxed on r²SCAN+rVV10's forces at the k-point (¼, ¼, ¼). Values in r²SCAN, PBEsol and LDA are each relaxed again in that functional, on its own lattice, and HSE06's are single points on the r²SCAN+rVV10 structures. Energies, gaps and charges are taken on four k-points that include Γ, after a search for lower electronic states, which also tries spin in the main method, and in the others if the gap is narrow. A gap is between the last filled and the first empty level there, a defect's included. The smooth cutoff is centred at 570 eV, or 510 eV in HSE06. The cell's size and c/a are free, and it keeps its hexagonal shape. The cations are in one fixed quasi-random arrangement. Coordinations are Hoppe's effective ones, with their weighted bond lengths. The dopants' and vacancies' sites aren't searched again in the reversed state, so it can differ in energy. Uniform reversal is a climbing elastic band on which the columns of atoms along c are held in step. The atoms are otherwise free. A barrier is its top over the starting state. That top wasn't tested for a second unstable direction, so a lower way may lie beside it. The polarisation is half the charge that a reversal moves along c, by Berry phases. Those phases, and the images' and the reversed state's energies, are at (¼, ¼, ¼). The steepest slope is the field along c at which the band's own path would run downhill throughout. Nothing is relaxed in a field, so it only estimates the intrinsic coercive field. Real films switch by nuclei and moving walls, at lower fields. The free path holds no atoms, and its barrier depends on the cell's size. It was searched with PET-MAD, on which its way between the saddles rests. The other methods have only the saddle that is highest in the main one.", "known_errors": ["The checks against measurements give mean differences, for r²SCAN+rVV10 unless another method is named. Our marks were set beforehand. A value's is in brackets, and changes between compositions or stresses have to be within 50% of their size, with 80% going the right way.", "The polarisation, against the remanent one of AlScN, AlBN, AlYN, AlGdN, GaScN and ZnMgO films: 7% off on 15 values (mark 10%); the changes are 37% off; 6 of 6 go the right way. This met our marks.", "The steepest slope of a uniform reversal's energy against its polarisation, in stress-free cells, against alloy films' coercive fields: 4.0 times as large on 9 values (mark 50%). This missed our marks. In clamped AlScN it's 6 times. Films switch by nuclei and moving walls.", "That slope's relative changes, against those of coercive fields: the changes are 39% off; 12 of 14 go the right way. This met our marks.", "Barriers have no measured values. Other dopants weren't checked, nor the effects of vacancies.", "VASP's r²SCAN+rVV10 differs by 1% on 6 barriers (of 228 meV per formula unit on average).", "In undoped crystals, on 24 barriers (of 409 meV per formula unit on average), the differences from the RPA are 3% for r²SCAN+rVV10, 4% for r²SCAN, 8% for PBEsol, 4% for LDA and 2% for HSE06.", "The free path is searched twice, the second time harder, and the lower sound one is kept. ", "Our DFT code warns that the Berry phases' mesh is coarse, but 2×2×4 k-points changed 7 polarisations by 0.2% at most.", "Another quasi-random arrangement of the dopants changed 12 uniform barriers by 4% on average, and 19 meV per formula unit at most."], "starting_state": {"r²SCAN+rVV10": {"a_A": 3.265, "c_A": 5.229, "c_over_a": 1.601, "mean_u": 0.3812, "least_and_most_buckling_of_a_column_A": [0.39, 0.69], "volume_per_cation_site_A3": 24.14, "by_element": {"Ga": {"coordination": 4.0, "bond_A": 1.956, "bader_charge_e": 1.65}, "Lu": {"coordination": 4.0, "bond_A": 2.156, "bader_charge_e": 1.96}, "N": {"coordination": 3.8, "bond_A": 1.975, "bader_charge_e": -1.7}}}, "gap_eV": {"r²SCAN+rVV10": 2.42, "HSE06": 3.26}}, "uniform_reversal": {"by the layered hexagonal structure": {"motion": "Each buckled layer flattens, and buckles the other way.", "barrier_meV_per_formula_unit": {"r²SCAN+rVV10": 352.1, "r²SCAN": 360.3, "PBEsol": 329.8, "LDA": 340.5, "HSE06": 357.8}, "polarisation_uC_per_cm2": {"r²SCAN+rVV10": 123.2, "r²SCAN": 122.7, "PBEsol": 123.1, "LDA": 125.6}, "steepest_slope_as_a_field_there_and_back_MV_per_cm": {"r²SCAN+rVV10": [31.1, 30.9], "r²SCAN": [31.3, 31.1], "PBEsol": [29.3, 29.3], "LDA": [30.5, 30.5]}, "reversed_state's_energy_meV_per_formula_unit": {"r²SCAN+rVV10": 1.5, "r²SCAN": 1.5, "PBEsol": 1.3, "LDA": 1.5}, "r²SCAN+rVV10": {"anions'_mean_travel_against_the_cations_A": 1.242, "effective_charge_of_an_anion_over_that_travel_e": -2.99, "images": {"charge_switched_uC_per_cm2": [0.0, 6.3, 16.0, 31.7, 55.8, 87.3, 123.4, 158.6, 189.9, 214.2, 230.2, 240.0, 246.3], "energy_meV_per_formula_unit": [0.0, 14.4, 57.9, 129.6, 223.8, 313.6, 352.2, 315.2, 226.6, 132.0, 59.3, 15.7, 1.5], "largest_force_left_eV_per_A": 0.04}}, "top": {"r²SCAN+rVV10": {"a_A": 3.405, "c_A": 4.679, "c_over_a": 1.374, "mean_u": 0.5001, "least_and_most_buckling_of_a_column_A": [0.0, 0.01], "volume_per_cation_site_A3": 23.5, "by_element": {"Ga": {"coordination": 3.7, "bond_A": 1.967, "bader_charge_e": 1.68}, "Lu": {"coordination": 4.7, "bond_A": 2.192, "bader_charge_e": 1.96}, "N": {"coordination": 3.6, "bond_A": 1.993, "bader_charge_e": -1.72}}}, "gap_eV": {"r²SCAN+rVV10": 1.6, "HSE06": 2.41}}}}, "lowest_free_path_found": {"search": "PET-MAD relaxed 10 paths, towards 1 reversed state. The one that was kept, by its r²SCAN+rVV10 top, began as the route by the layered hexagonal structure, taken by single columns. It has 19 high summits in PET-MAD, of which r²SCAN+rVV10 refined 1.", "barrier_meV_per_formula_unit": {"r²SCAN+rVV10": 99.6, "r²SCAN": 94.3, "PBEsol": 93.4, "LDA": 99.8, "HSE06": 89.8}, "r²SCAN+rVV10": {"barrier_eV_per_cell": 4.78, "barrier_over_the_lowest_uniform_one": 0.28, "columns_at_the_top": {"under a fifth of the way": 14, "on their way": 1, "over four fifths of the way": 9}}, "top": {"r²SCAN+rVV10": {"a_A": 3.284, "c_A": 5.275, "c_over_a": 1.606, "mean_u": 0.4755, "least_and_most_buckling_of_a_column_A": [-0.7, 0.7], "volume_per_cation_site_A3": 24.63, "by_element": {"Ga": {"coordination": 3.9, "bond_A": 1.951, "bader_charge_e": 1.65}, "Lu": {"coordination": 4.0, "bond_A": 2.162, "bader_charge_e": 1.96}, "N": {"coordination": 3.8, "bond_A": 1.971, "bader_charge_e": -1.7}}}, "gap_eV": {"r²SCAN+rVV10": 2.14, "HSE06": 2.97}}}, "changes": {"from": "GaN, stress-free", "the barrier to uniform reversal by the layered hexagonal structure, in meV per formula unit": {"r²SCAN+rVV10": -138.1, "r²SCAN": -135.1, "PBEsol": -138.3, "LDA": -146.5, "HSE06": -131.9, "methods_agree_on_the_sign": "yes"}, "the barrier on the lowest free path found, in meV per formula unit": {"r²SCAN+rVV10": -26.6, "r²SCAN": -25.7, "PBEsol": -25.1, "LDA": -26.8, "HSE06": -26.6, "methods_agree_on_the_sign": "yes"}, "the polarisation that reverses by the layered hexagonal structure, in μC/cm²": {"r²SCAN+rVV10": -11.0, "r²SCAN": -10.8, "PBEsol": -10.6, "LDA": -11.0, "methods_agree_on_the_sign": "yes"}}, "r²SCAN+rVV10_structure_at_the_top_by_the_layered_hexagonal_structure": {"cell_A": [[10.216, 0.0, 0.0], [0.0, 11.797, 0.0], [0.0, 0.0, 9.359]], "fractional_positions": {"Ga": "0.0019 0.0014 0.9682; 0.1634 0.2476 0.9678; 0.9988 0.1632 0.2186; 0.1645 0.4107 0.2161; 0.9935 0.0002 0.4721; 0.1573 0.2479 0.4721; 0.9962 0.1672 0.7221; 0.1587 0.4102 0.7221; 0.0047 0.5018 0.9682; 0.1611 0.7557 0.9670; 0.0064 0.6726 0.2194; 0.1617 0.9234 0.2172; 0.9962 0.5010 0.4724; 0.1587 0.7537 0.4722; 0.9973 0.6671 0.7212; 0.1580 0.9218 0.7222; 0.3281 0.0003 0.9681; 0.4990 0.2478 0.9717; 0.3290 0.1694 0.2163; 0.4977 0.4043 0.2187; 0.5043 0.2457 0.4708; 0.3294 0.1640 0.7247; 0.3300 0.4938 0.9687; 0.5000 0.7520 0.9663; 0.4982 0.9263 0.2199; 0.5056 0.7533 0.4745; 0.5047 0.9204 0.7200; 0.8344 0.2536 0.9667; 0.6678 0.1631 0.2236; 0.6737 0.9978 0.4709; 0.8333 0.2483 0.4741; 0.6704 0.1633 0.7178; 0.8388 0.4199 0.7221; 0.6679 0.5010 0.9706; 0.8415 0.7482 0.9702; 0.8407 0.9185 0.2209; 0.6707 0.4991 0.4718; 0.8376 0.7509 0.4710; 0.6771 0.6721 0.7221; 0.8378 0.9154 0.7199", "Lu": "0.3311 0.0024 0.4719; 0.5078 0.4092 0.7255; 0.3293 0.6683 0.2155; 0.3281 0.4898 0.4672; 0.3307 0.6715 0.7226; 0.6695 0.0002 0.9702; 0.8376 0.4142 0.2196; 0.6683 0.6711 0.2199", "N": "0.0004 0.0039 0.2175; 0.1605 0.2466 0.2114; 0.9973 0.1631 0.4767; 0.1435 0.4061 0.4694; 0.9958 0.0039 0.7231; 0.1634 0.2457 0.7286; 0.9954 0.1670 0.9642; 0.1653 0.4136 0.9694; 0.0172 0.5117 0.2165; 0.1563 0.7643 0.2114; 0.0009 0.6641 0.4763; 0.1489 0.9133 0.4706; 0.0016 0.5008 0.7243; 0.1502 0.7610 0.7280; 0.0017 0.6651 0.9644; 0.1653 0.9210 0.9690; 0.3300 0.0045 0.2196; 0.4999 0.2412 0.2187; 0.3295 0.1848 0.4691; 0.5177 0.4077 0.4736; 0.3293 0.9982 0.7205; 0.5001 0.2287 0.7231; 0.3317 0.1661 0.9718; 0.4979 0.4150 0.9693; 0.3329 0.4810 0.2217; 0.4979 0.7695 0.2176; 0.3311 0.6782 0.4703; 0.5150 0.9143 0.4766; 0.3201 0.4897 0.7152; 0.5174 0.7573 0.7232; 0.3319 0.6629 0.9688; 0.4850 0.9138 0.9634; 0.6690 0.9991 0.2208; 0.8341 0.2349 0.2276; 0.6682 0.1624 0.4713; 0.8334 0.4173 0.4723; 0.6743 0.9995 0.7204; 0.8317 0.2536 0.7135; 0.6693 0.1815 0.9703; 0.8383 0.4181 0.9695; 0.6504 0.4911 0.2116; 0.8503 0.7575 0.2283; 0.6689 0.6645 0.4724; 0.8343 0.9160 0.4686; 0.6842 0.5104 0.7305; 0.8377 0.7533 0.7129; 0.6707 0.6705 0.9694; 0.8496 0.9080 0.9723"}}, "run_times": ["one route's r²SCAN+rVV10 relaxations and elastic bands in our DFT code, with starts and steps from PET-MAD (96 atoms): 799 s on 4 vCPUs (AMD EPYC).", "a search for paths with PET-MAD, and its r²SCAN+rVV10 saddles in our DFT code, 2 runs (96 atoms): 1,686 to 6,117 s each on 16 vCPUs (AMD EPYC).", "r²SCAN+rVV10 single points in our DFT code, with a search for lower electronic states and Bader charges (96 atoms): 442 s on 16 vCPUs (AMD EPYC).", "the phases, bands and saddle relaxed again in r²SCAN, in our DFT code, with steps from PET-MAD (96 atoms): 723 s on 8 vCPUs (AMD EPYC).", "r²SCAN single points in our DFT code, with a search for lower electronic states (96 atoms): 101 s on 16 vCPUs (AMD EPYC).", "the phases, bands and saddle relaxed again in PBEsol, in our DFT code, with steps from PET-MAD (96 atoms): 582 s on 8 vCPUs (AMD EPYC).", "PBEsol single points in our DFT code, with a search for lower electronic states (96 atoms): 95 s on 16 vCPUs (AMD EPYC).", "the phases, bands and saddle relaxed again in LDA, in our DFT code, with steps from PET-MAD (96 atoms): 543 s on 8 vCPUs (AMD EPYC).", "LDA single points in our DFT code, with a search for lower electronic states (96 atoms): 72 s on 16 vCPUs (AMD EPYC).", "HSE06 single points in our DFT code, with a search for lower electronic states (96 atoms): 55 s on one H200.", "r²SCAN+rVV10 single points in our DFT code, with a search for lower electronic states and Berry phases (96 atoms): 174 s on 8 vCPUs (AMD EPYC).", "r²SCAN single points in our DFT code, with a search for lower electronic states and Berry phases (96 atoms): 148 s on 16 vCPUs (AMD EPYC).", "PBEsol single points in our DFT code, with a search for lower electronic states and Berry phases (96 atoms): 126 s on 16 vCPUs (AMD EPYC).", "LDA single points in our DFT code, with a search for lower electronic states and Berry phases (96 atoms): 130 s on 16 vCPUs (AMD EPYC)."]}